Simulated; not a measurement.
{"formula": "LaTiO3", "space_group": "Pnma", "property": "electronic permittivity and Born charges", "method": {"name": "HSE06 perturbation theory, with the ions held, on the structure from r²SCAN+U (U = 1.4 eV on Ti), in its magnetic order", "program": "dft", "known_error": "In our tests of HSE06 on 15 magnetic insulators, beside four in which it gave no value or didn't finish, the electronic permittivity was typically 6% from the measured one, and no crystal's mean error was much over 10%, except in two compounds of Eu, whose values were 20 and 51% too high."}, "notes": ["The indices and the reflectance, at normal incidence, hold well below the gap and above the vibrations, and the polarisability is by Clausius and Mossotti's relation. A single permittivity is a mean over directions, and the single index and the reflectance follow from the mean electronic permittivity. The principal indices are listed lowest first, and the birefringence is their spread.", "Tensors have x along a and y in the plane of a and b, and a Born tensor is that of the atom at its site's listed position, with a row for each direction of the field. An element's sites are numbered in the structure's order.", "The structure's stability wasn't tested in HSE06.", "The remaining notes are on the crystal's structure and ground state.", "r²SCAN+U can choose the wrong magnetic order, or give one to a crystal that really has none.", "A U can give moments to a compound with one d electron that really has none, as it does the metal SrVO₃, and VO₂, whose ions really pair."], "caution": "Some of these results are doubtful; see the notes after them.", "structure": {"cell": {"a": 5.639, "b": 7.962, "c": 5.62}, "sites": [["La", "4c", 0.052, 0.25, 0.492], ["Ti", "4a", 0, 0, 0], ["O", "4c", 0.4903, 0.25, 0.5851], ["O", "8d", 0.2001, 0.5425, 0.7094]], "relaxed_in": "r²SCAN+U (U = 1.4 eV on Ti)", "starting_structure": "a measured one from the Crystallography Open Database"}, "values": {"electronic_permittivity": 5.15, "refractive_index": 2.27, "principal_refractive_indices": [2.246, 2.27, 2.295], "birefringence": 0.049, "reflectance_below_the_gap": 0.151, "electronic_polarisability_Å3_per_formula_unit": 8.74, "electronic_permittivity_tensor": [[5.27, 0, 0], [0, 5.04, 0], [0, 0, 5.15]], "born_charges_e": [{"site": "La", "mean": 4.3, "tensor": [[4.3, 0, 0.19], [0, 4.24, 0], [0.35, 0, 4.35]]}, {"site": "Ti", "mean": 3.7, "tensor": [[3.45, 0.06, -0.5], [0.07, 3.64, 0.04], [-0.39, 0.09, 4.01]]}, {"site": "O1", "mean": -2.68, "tensor": [[-1.99, 0, -0.43], [0, -3.46, 0], [-0.38, 0, -2.59]]}, {"site": "O2", "mean": -2.66, "tensor": [[-2.88, 0.18, 0.65], [0.1, -2.21, 0.15], [0.56, 0.12, -2.88]]}]}, "ground_state": {"method": "r²SCAN+U", "program": "dft", "energy_above_hull_meV_per_atom": 0, "magnetic_order": "antiferromagnetic"}, "notes_on_the_results": {"notes": ["Where the gap without exact exchange is narrow or closed, as it is here, HSE06's electronic permittivity can be far off.", "The remaining notes are on the crystal's structure and ground state.", "The lowest calculated mixture of competing phases rests on the fitted energy of Ti, with which that metal's compounds are usually off by 0.1 eV for each of its atoms, and seldom by over 0.3. Alloys and other metal-rich compounds of Ti are left out in r²SCAN+U, and one of them might lower the mixture."]}, "run_times": {"this_property": ["HSE06 single point (20 atoms, 36 k-points, spin-polarised): 3.7 min on 16 vCPUs (AMD EPYC).", "HSE06 DFPT permittivity and Born charges with their ground state (20 atoms, 36 k-points, spin-polarised): 39 min on 16 vCPUs (AMD EPYC).", "Together these used 12 vCPU-hours."]}}